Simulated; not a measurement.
{"material": "amorphous Al₀.₆Nd₀.₄O₁.₀₉N₀.₂₇ on GaN", "family": "amorphous insulators on GaN and silicon carbide", "design": {"channel": "GaN", "host": "Al", "guest": "Nd", "share": 0.4, "nitrogen": 0.2}, "what": "one periodic stack of amorphous Al₀.₆Nd₀.₄O₁.₀₉N₀.₂₇ and GaN(0001), with two interfaces", "formula": "Al30Ga120Nd20H18N136O60", "method": "Quenched from the melt with the learned potential PET-MAD, and partly relaxed in r²SCAN (our DFT code) with the channel's inner planes held. The barriers use this stack's line-up, HSE06 edges for the channel, and dielectric-dependent PBE0 edges for the vibrating glass. The channel is two mirrored halves, whose backs are capped with hydrogen and face each other across a gap.", "check_against_measurements": {"summary": "Barriers for holes were compared with 18 photoemission values from three groups, mostly of simple oxides on GaN. A change of insulator within one group's values was 0.63 eV off, against 1.03 eV for predicting no change, but among the metal oxides alone it was hardly better than predicting no change. Barriers for electrons failed the same check (1.6 eV off, no better than no change), and oxynitrides, the interface's own dipole and the other properties are unchecked.", "properties": {"barrier for holes": {"bar": "missed, with an error in a change of 0.63 eV, where 0.5 was allowed and predicting no change gives 1.03", "least_change_taken_as_resolved": "0.65 eV"}}, "failed": {"barrier for electrons": "an error in a change of 1.63 eV, against a bar of 0.50 and 1.60 for predicting no change"}}, "known_limit": "Against 12 measured cases on GaN and SiC, ten of this method's conduction edges were within about 0.8 eV, as often high as low. MgO's was about 3 eV too low, and that of an oxide of Al and Ti 1.5 eV too high. So a change in the barrier for electrons between insulators was no better than predicting none. Where our DFT code holds a lanthanide's 4f shell in the core, it uses pslibrary's PAW files with an added f projector. That projector was set by agreement with VASP, so a repeat in VASP isn't wholly independent.", "caveats": ["The learned potential treated Nd as La. DFT has Nd with its 4f shell in the core, so the edges leave out any 4f levels.", "By our own rule, a cell is partly crystallised if its cations' strongest Bragg peak is over half a perfect crystal's. Glassy ones have 0.15 to 0.4 of it, and some lie between.", "The hybrid's gaps of these glasses can miss those of real films by about 2 eV either way. Silica's is 9.9 eV against a measured 8.9 (Afanas'ev and Stesmans, 2000), and MgO's barriers on GaN are 2.3 eV for holes and 0.1 for electrons, against a measured 1.2 and 2.8 (Supardan and colleagues, 2019)."], "against_photoemission": "This very pair wasn't compared. In the check's Al₂O₃ on GaN, the insulator's conduction edge over the channel's valence edge is 0.13 eV above the median of 3 series of measurements (whose values span 0.8 eV), and the barrier for holes is within 0.1 eV of the median of 2 series of measurements (whose values span 0.8 eV). In the check's Al₀.₆₄Ti₀.₃₆O₁.₆₈ on GaN, the insulator's conduction edge over the channel's valence edge is 1.55 eV above one group's measured value, and the barrier for holes is 0.66 eV above one group's measured value. Nitrogen moves the valence edge, and this design may miss by another amount.", "quench_ps": 13.8, "partly_crystallised": false, "strongest_bragg_peak_of_the_cations": 0.33, "barriers_ev": {"electrons": 1.13, "holes": 0.475}, "r2scan_gap_at_one_k_point_ev": 1.131, "largest_force_left_ev_angstrom": 0.079, "structure_from_learned_potential": {"lattice_angstrom": [[9.567, 5.524, 0.0], [-9.567, 5.524, 0.0], [0.0, 0.0, 47.642]], "sites_fractional": [["Ga", 0.9968, 0.5003, 0.5898], ["Ga", 0.1651, 0.8345, 0.5884], ["Ga", 0.9965, 0.9991, 0.5897], ["Ga", 0.1647, 0.3331, 0.5812], ["Ga", 0.3285, 0.6661, 0.5908], ["Ga", 0.3349, 0.1718, 0.591], ["Ga", 0.4986, 0.5025, 0.586], ["Ga", 0.6612, 0.8316, 0.5882], ["Ga", 0.4988, 0.9973, 0.5909], ["Ga", 0.6665, 0.3345, 0.5897], ["Ga", 0.8261, 0.6633, 0.5904], ["Ga", 0.8277, 0.1644, 0.5864], ["N", 0.1622, 0.6644, 0.5757], ["N", 0.3316, 0.0025, 0.5759], ["N", 0.1642, 0.1648, 0.5759], ["N", 0.3293, 0.5011, 0.5744], ["N", 0.4968, 0.832, 0.5751], ["N", 0.5006, 0.3359, 0.5751], ["N", 0.6673, 0.6701, 0.5746], ["N", 0.8305, 0.9982, 0.5755], ["N", 0.6626, 0.1653, 0.5749], ["N", 0.832, 0.5008, 0.5756], ["N", 0.9955, 0.8324, 0.5768], ["N", 0.997, 0.3333, 0.5752], ["Ga", 0.1664, 0.6663, 0.5348], ["Ga", 0.3338, 0.0005, 0.5351], ["Ga", 0.1671, 0.1642, 0.5339], ["Ga", 0.3346, 0.5026, 0.5333], ["Ga", 0.4996, 0.8339, 0.5347], ["Ga", 0.5004, 0.3329, 0.5345], ["Ga", 0.6681, 0.6679, 0.534], ["Ga", 0.8328, 0.999, 0.5343], ["Ga", 0.6645, 0.166, 0.5344], ["Ga", 0.8327, 0.5001, 0.5348], ["Ga", 0.9992, 0.8325, 0.5351], ["Ga", 0.998, 0.334, 0.5334], ["N", 0.0, 0.5, 0.521], ["N", 0.1667, 0.8333, 0.521], ["N", 0.0, 0.0, 0.521], ["N", 0.1667, 0.3333, 0.521], ["N", 0.3333, 0.6667, 0.521], ["N", 0.3333, 0.1667, 0.521], ["N", 0.5, 0.5, 0.521], ["N", 0.6667, 0.8333, 0.521], ["N", 0.5, 0.0, 0.521], ["N", 0.6667, 0.3333, 0.521], ["N", 0.8333, 0.6667, 0.521], ["N", 0.8333, 0.1667, 0.521], ["Ga", 0.0, 0.5, 0.4799], ["Ga", 0.1667, 0.8333, 0.4799], ["Ga", 0.0, 0.0, 0.4799], ["Ga", 0.1667, 0.3333, 0.4799], ["Ga", 0.3333, 0.6667, 0.4799], ["Ga", 0.3333, 0.1667, 0.4799], ["Ga", 0.5, 0.5, 0.4799], ["Ga", 0.6667, 0.8333, 0.4799], ["Ga", 0.5, 0.0, 0.4799], ["Ga", 0.6667, 0.3333, 0.4799], ["Ga", 0.8333, 0.6667, 0.4799], ["Ga", 0.8333, 0.1667, 0.4799], ["N", 0.1667, 0.6667, 0.4665], ["N", 0.3333, 1.0, 0.4665], ["N", 0.1667, 0.1667, 0.4665], ["N", 0.3333, 0.5, 0.4665], ["N", 0.5, 0.8333, 0.4665], ["N", 0.5, 0.3333, 0.4665], ["N", 0.6667, 0.6667, 0.4665], ["N", 0.8333, 1.0, 0.4665], ["N", 0.6667, 0.1667, 0.4665], ["N", 0.8333, 0.5, 0.4665], ["N", 0.0, 0.8333, 0.4665], ["N", 1.0, 0.3333, 0.4665], ["Ga", 0.1667, 0.6667, 0.4254], ["Ga", 0.3333, 1.0, 0.4254], ["Ga", 0.1667, 0.1667, 0.4254], ["Ga", 0.3333, 0.5, 0.4254], ["Ga", 0.5, 0.8333, 0.4254], ["Ga", 0.5, 0.3333, 0.4254], ["Ga", 0.6667, 0.6667, 0.4254], ["Ga", 0.8333, 1.0, 0.4254], ["Ga", 0.6667, 0.1667, 0.4254], ["Ga", 0.8333, 0.5, 0.4254], ["Ga", 0.0, 0.8333, 0.4254], ["Ga", 1.0, 0.3333, 0.4254], ["N", 0.0, 0.5, 0.4119], ["N", 0.1667, 0.8333, 0.4119], ["N", 0.0, 0.0, 0.4119], ["N", 0.1667, 0.3333, 0.4119], ["N", 0.3333, 0.6667, 0.4119], ["N", 0.3333, 0.1667, 0.4119], ["N", 0.5, 0.5, 0.4119], ["N", 0.6667, 0.8333, 0.4119], ["N", 0.5, 0.0, 0.4119], ["N", 0.6667, 0.3333, 0.4119], ["N", 0.8333, 0.6667, 0.4119], ["N", 0.8333, 0.1667, 0.4119], ["Ga", 0.0, 0.5, 0.3709], ["Ga", 0.1667, 0.8333, 0.3709], ["Ga", 0.0, 0.0, 0.3709], ["Ga", 0.1667, 0.3333, 0.3709], ["Ga", 0.3333, 0.6667, 0.3709], ["Ga", 0.3333, 0.1667, 0.3709], ["Ga", 0.5, 0.5, 0.3709], ["Ga", 0.6667, 0.8333, 0.3709], ["Ga", 0.5, 0.0, 0.3709], ["Ga", 0.6667, 0.3333, 0.3709], ["Ga", 0.8333, 0.6667, 0.3709], ["Ga", 0.8333, 0.1667, 0.3709], ["N", 0.1667, 0.6667, 0.3574], ["N", 0.3333, 1.0, 0.3574], ["N", 0.1667, 0.1667, 0.3574], ["N", 0.3333, 0.5, 0.3574], ["N", 0.5, 0.8333, 0.3574], ["N", 0.5, 0.3333, 0.3574], ["N", 0.6667, 0.6667, 0.3574], ["N", 0.8333, 1.0, 0.3574], ["N", 0.6667, 0.1667, 0.3574], ["N", 0.8333, 0.5, 0.3574], ["N", 0.0, 0.8333, 0.3574], ["N", 1.0, 0.3333, 0.3574], ["H", 0.3333, 1.0, 0.336], ["H", 0.1667, 0.1667, 0.336], ["H", 0.3333, 0.5, 0.336], ["H", 0.5, 0.8333, 0.336], ["H", 0.6667, 0.6667, 0.336], ["H", 0.6667, 0.1667, 0.336], ["H", 0.8333, 0.5, 0.336], ["H", 0.0, 0.8333, 0.336], ["H", 1.0, 0.3333, 0.336], ["Ga", 0.004, 0.4983, 0.9985], ["Ga", 0.1734, 0.839, 0.9975], ["Ga", 0.0061, 0.9978, 0.0038], ["Ga", 0.1647, 0.3288, 0.9985], ["Ga", 0.3369, 0.6661, 0.0071], ["Ga", 0.3445, 0.172, 0.9987], ["Ga", 0.5012, 0.4982, 0.997], ["Ga", 0.6722, 0.8295, 0.998], ["Ga", 0.5038, 0.0019, 0.001], ["Ga", 0.6759, 0.3382, 0.0006], ["Ga", 0.8345, 0.6661, 0.0047], ["Ga", 0.8355, 0.1641, 0.9984], ["N", 0.1696, 0.6689, 0.0121], ["N", 0.337, 0.0019, 0.0135], ["N", 0.1756, 0.168, 0.0141], ["N", 0.3334, 0.4971, 0.013], ["N", 0.5057, 0.8339, 0.013], ["N", 0.5084, 0.3371, 0.0136], ["N", 0.6628, 0.6632, 0.0139], ["N", 0.8337, 0.9977, 0.0136], ["N", 0.6724, 0.1684, 0.0127], ["N", 0.8413, 0.4998, 0.0147], ["N", 0.0078, 0.8313, 0.0147], ["N", 0.0002, 0.332, 0.0128], ["Ga", 0.1647, 0.6671, 0.0545], ["Ga", 0.3331, 0.0007, 0.0542], ["Ga", 0.169, 0.1676, 0.0545], ["Ga", 0.3335, 0.4971, 0.0547], ["Ga", 0.5028, 0.8352, 0.055], ["Ga", 0.5009, 0.3338, 0.0541], ["Ga", 0.6646, 0.6659, 0.0545], ["Ga", 0.8327, 0.9999, 0.0544], ["Ga", 0.6684, 0.1677, 0.0542], ["Ga", 0.8341, 0.4989, 0.0551], ["Ga", 0.002, 0.8335, 0.0553], ["Ga", 0.9999, 0.3329, 0.0538], ["N", 0.0, 0.5, 0.0679], ["N", 0.1667, 0.8333, 0.0679], ["N", 0.0, 0.0, 0.0679], ["N", 0.1667, 0.3333, 0.0679], ["N", 0.3333, 0.6667, 0.0679], ["N", 0.3333, 0.1667, 0.0679], ["N", 0.5, 0.5, 0.0679], ["N", 0.6667, 0.8333, 0.0679], ["N", 0.5, 0.0, 0.0679], ["N", 0.6667, 0.3333, 0.0679], ["N", 0.8333, 0.6667, 0.0679], ["N", 0.8333, 0.1667, 0.0679], ["Ga", 0.0, 0.5, 0.109], ["Ga", 0.1667, 0.8333, 0.109], ["Ga", 0.0, 0.0, 0.109], ["Ga", 0.1667, 0.3333, 0.109], ["Ga", 0.3333, 0.6667, 0.109], ["Ga", 0.3333, 0.1667, 0.109], ["Ga", 0.5, 0.5, 0.109], ["Ga", 0.6667, 0.8333, 0.109], ["Ga", 0.5, 0.0, 0.109], ["Ga", 0.6667, 0.3333, 0.109], ["Ga", 0.8333, 0.6667, 0.109], ["Ga", 0.8333, 0.1667, 0.109], ["N", 0.1667, 0.6667, 0.1225], ["N", 0.3333, 1.0, 0.1225], ["N", 0.1667, 0.1667, 0.1225], ["N", 0.3333, 0.5, 0.1225], ["N", 0.5, 0.8333, 0.1225], ["N", 0.5, 0.3333, 0.1225], ["N", 0.6667, 0.6667, 0.1225], ["N", 0.8333, 1.0, 0.1225], ["N", 0.6667, 0.1667, 0.1225], ["N", 0.8333, 0.5, 0.1225], ["N", 0.0, 0.8333, 0.1225], ["N", 1.0, 0.3333, 0.1225], ["Ga", 0.1667, 0.6667, 0.1635], ["Ga", 0.3333, 1.0, 0.1635], ["Ga", 0.1667, 0.1667, 0.1635], ["Ga", 0.3333, 0.5, 0.1635], ["Ga", 0.5, 0.8333, 0.1635], ["Ga", 0.5, 0.3333, 0.1635], ["Ga", 0.6667, 0.6667, 0.1635], ["Ga", 0.8333, 1.0, 0.1635], ["Ga", 0.6667, 0.1667, 0.1635], ["Ga", 0.8333, 0.5, 0.1635], ["Ga", 0.0, 0.8333, 0.1635], ["Ga", 1.0, 0.3333, 0.1635], ["N", 0.0, 0.5, 0.177], ["N", 0.1667, 0.8333, 0.177], ["N", 0.0, 0.0, 0.177], ["N", 0.1667, 0.3333, 0.177], ["N", 0.3333, 0.6667, 0.177], ["N", 0.3333, 0.1667, 0.177], ["N", 0.5, 0.5, 0.177], ["N", 0.6667, 0.8333, 0.177], ["N", 0.5, 0.0, 0.177], ["N", 0.6667, 0.3333, 0.177], ["N", 0.8333, 0.6667, 0.177], ["N", 0.8333, 0.1667, 0.177], ["Ga", 0.0, 0.5, 0.2181], ["Ga", 0.1667, 0.8333, 0.2181], ["Ga", 0.0, 0.0, 0.2181], ["Ga", 0.1667, 0.3333, 0.2181], ["Ga", 0.3333, 0.6667, 0.2181], ["Ga", 0.3333, 0.1667, 0.2181], ["Ga", 0.5, 0.5, 0.2181], ["Ga", 0.6667, 0.8333, 0.2181], ["Ga", 0.5, 0.0, 0.2181], ["Ga", 0.6667, 0.3333, 0.2181], ["Ga", 0.8333, 0.6667, 0.2181], ["Ga", 0.8333, 0.1667, 0.2181], ["N", 0.1667, 0.6667, 0.2315], ["N", 0.3333, 1.0, 0.2315], ["N", 0.1667, 0.1667, 0.2315], ["N", 0.3333, 0.5, 0.2315], ["N", 0.5, 0.8333, 0.2315], ["N", 0.5, 0.3333, 0.2315], ["N", 0.6667, 0.6667, 0.2315], ["N", 0.8333, 1.0, 0.2315], ["N", 0.6667, 0.1667, 0.2315], ["N", 0.8333, 0.5, 0.2315], ["N", 0.0, 0.8333, 0.2315], ["N", 1.0, 0.3333, 0.2315], ["H", 0.3333, 1.0, 0.2529], ["H", 0.1667, 0.1667, 0.2529], ["H", 0.3333, 0.5, 0.2529], ["H", 0.5, 0.8333, 0.2529], ["H", 0.6667, 0.6667, 0.2529], ["H", 0.6667, 0.1667, 0.2529], ["H", 0.8333, 0.5, 0.2529], ["H", 0.0, 0.8333, 0.2529], ["H", 1.0, 0.3333, 0.2529], ["O", 0.2437, 0.7687, 0.8713], ["Nd", 0.9763, 0.6648, 0.6558], ["O", 0.5146, 0.3872, 0.7959], ["N", 0.8561, 0.4205, 0.878], ["N", 0.6136, 0.4216, 0.9075], ["Al", 0.297, 0.2951, 0.9467], ["N", 0.4696, 0.4627, 0.9581], ["Al", 0.8627, 0.5416, 0.9489], ["N", 0.1244, 0.7324, 0.7249], ["O", 0.7115, 0.6517, 0.7987], ["Al", 0.4958, 0.6804, 0.6406], ["O", 0.3549, 0.8202, 0.8188], ["O", 0.7051, 0.3754, 0.9607], ["N", 0.341, 0.6826, 0.6297], ["Al", 0.4792, 0.9143, 0.7912], ["Al", 0.6897, 0.5036, 0.778], ["Al", 0.7938, 0.5386, 0.8905], ["N", 0.1457, 0.2961, 0.96], ["O", 0.4047, 0.0245, 0.911], ["Al", 0.4504, 0.2032, 0.7094], ["O", 0.8432, 0.1447, 0.9587], ["N", 0.2797, 0.0437, 0.7132], ["Nd", 0.7699, 0.1845, 0.7567], ["Nd", 0.4715, 0.5685, 0.9158], ["O", 0.1284, 0.5924, 0.7684], ["N", 0.3524, 0.1979, 0.6302], ["Al", 0.5533, 0.3613, 0.9445], ["Nd", 0.5668, 0.0053, 0.6855], ["Al", 0.1905, 0.4412, 0.8708], ["O", 0.5028, 0.5423, 0.6232], ["Nd", 0.5739, 0.4485, 0.6567], ["O", 0.5015, 0.0049, 0.9626], ["Nd", 0.9404, 0.308, 0.9112], ["O", 0.7567, 0.5204, 0.6969], ["Al", 0.6928, 0.2708, 0.8133], ["O", 0.4886, 0.6144, 0.6749], ["O", 0.0606, 0.2603, 0.8682], ["N", 0.6663, 0.3147, 0.6295], ["Nd", 0.5918, 0.2148, 0.8853], ["O", 0.808, 0.6426, 0.6293], ["O", 0.9851, 0.1807, 0.7938], ["O", 0.9218, 0.1486, 0.7262], ["O", 0.1125, 0.2813, 0.6815], ["O", 0.8286, 0.1597, 0.6262], ["O", 0.5738, 0.4755, 0.7467], ["O", 0.3744, 0.5205, 0.8677], ["Nd", 0.3154, 0.4765, 0.7039], ["Nd", 0.4516, 0.7702, 0.8615], ["Al", 0.5763, 0.8021, 0.7402], ["O", 0.6832, 0.7885, 0.8969], ["Nd", 0.1756, 0.1125, 0.6627], ["N", 0.1015, 0.9931, 0.7708], ["Nd", 0.3694, 0.1109, 0.8098], ["O", 0.9055, 0.4155, 0.7306], ["Al", 0.9896, 0.5852, 0.7452], ["O", 0.0169, 0.6505, 0.829], ["O", 0.2099, 0.866, 0.9587], ["O", 0.5677, 0.824, 0.7781], ["O", 0.9368, 0.9375, 0.8566], ["O", 0.9687, 0.4682, 0.6287], ["O", 0.5683, 0.2681, 0.8386], ["O", 0.4325, 0.5869, 0.8111], ["Al", 0.9965, 0.1311, 0.9515], ["Al", 0.1946, 0.7793, 0.8375], ["O", 0.9991, 0.5126, 0.9595], ["O", 0.2943, 0.2982, 0.9094], ["Al", 0.7746, 0.3713, 0.7057], ["O", 0.239, 0.2173, 0.8164], ["N", 0.4842, 0.9948, 0.6307], ["O", 0.9781, 0.0793, 0.9157], ["O", 0.6238, 0.2344, 0.7215], ["Al", 0.4929, 0.159, 0.6385], ["Nd", 0.8465, 0.1054, 0.8368], ["Nd", 0.1415, 0.1164, 0.8816], ["O", 0.6668, 0.8145, 0.9592], ["Nd", 0.5268, 0.4712, 0.84], ["O", 0.8616, 0.3223, 0.826], ["N", 0.3789, 0.188, 0.958], ["O", 0.3873, 0.6893, 0.7351], ["Nd", 0.1799, 0.7107, 0.9175], ["N", 0.6732, 0.8353, 0.8356], ["O", 0.8351, 0.2938, 0.6785], ["Al", 0.719, 0.6038, 0.7269], ["O", 0.9795, 0.0129, 0.6285], ["O", 0.2547, 0.3301, 0.7636], ["O", 0.4132, 0.3381, 0.6985], ["Nd", 0.2008, 0.4699, 0.7973], ["O", 0.0457, 0.8718, 0.6825], ["O", 0.8304, 0.6595, 0.967], ["Al", 0.8209, 0.0013, 0.6396], ["O", 0.6151, 0.9712, 0.7297], ["Al", 0.6027, 0.7292, 0.804], ["Al", 0.3646, 0.0227, 0.9468], ["Nd", 0.6225, 0.9536, 0.929], ["O", 0.3435, 0.9027, 0.7657], ["O", 0.3975, 0.1777, 0.7602], ["O", 0.8456, 0.6145, 0.7533], ["Nd", 0.8624, 0.8174, 0.9325], ["O", 0.1819, 0.9309, 0.8329], ["O", 0.4234, 0.7546, 0.9119], ["O", 0.1361, 0.5043, 0.8421], ["Al", 0.2575, 0.0075, 0.7508], ["N", 0.6139, 0.0901, 0.8007], ["O", 0.9957, 0.9856, 0.9657], ["Nd", 0.9409, 0.9454, 0.7252], ["O", 0.8244, 0.0357, 0.6756], ["N", 0.7144, 0.7655, 0.7284], ["O", 0.6647, 0.8419, 0.6292], ["Al", 0.3242, 0.8314, 0.6401], ["O", 0.1583, 0.4927, 0.9032], ["O", 0.5067, 0.177, 0.6754], ["N", 0.9253, 0.6493, 0.9165], ["O", 0.7561, 0.6324, 0.8623], ["O", 0.7444, 0.382, 0.7842], ["O", 0.3118, 0.8463, 0.677], ["Al", 0.7634, 0.7985, 0.8643], ["Al", 0.4219, 0.3454, 0.7644], ["Al", 0.9355, 0.2043, 0.691], ["O", 0.164, 0.8189, 0.6275], ["Al", 0.1329, 0.1656, 0.7847], ["O", 0.7289, 0.1083, 0.8883], ["Al", 0.9598, 0.4798, 0.8457], ["Al", 0.8229, 0.3088, 0.6399], ["Nd", 0.9593, 0.8221, 0.8132], ["Al", 0.2606, 0.7345, 0.7472], ["Al", 0.1944, 0.8694, 0.699]]}, "structure_after_r2scan": {"lattice_angstrom": [[9.567, 5.524, 0.0], [-9.567, 5.524, 0.0], [0.0, 0.0, 47.642]], "sites_fractional": [["Ga", 0.9943, 0.5009, 0.5911], ["Ga", 0.1628, 0.8337, 0.5892], ["Ga", 0.9946, 0.0005, 0.5907], ["Ga", 0.1637, 0.3344, 0.582], ["Ga", 0.3274, 0.6674, 0.5915], ["Ga", 0.3309, 0.1716, 0.5918], ["Ga", 0.4971, 0.5025, 0.5865], ["Ga", 0.6596, 0.8315, 0.5885], ["Ga", 0.4966, 0.9972, 0.5912], ["Ga", 0.6633, 0.3343, 0.5904], ["Ga", 0.8236, 0.6631, 0.591], ["Ga", 0.8259, 0.1655, 0.5868], ["N", 0.1601, 0.6641, 0.5762], ["N", 0.3288, 0.002, 0.5762], ["N", 0.1614, 0.165, 0.5761], ["N", 0.3284, 0.5022, 0.5747], ["N", 0.4956, 0.8324, 0.5753], ["N", 0.4975, 0.3352, 0.5754], ["N", 0.6656, 0.67, 0.5747], ["N", 0.8291, 0.9991, 0.5759], ["N", 0.6608, 0.1658, 0.5751], ["N", 0.83, 0.5008, 0.576], ["N", 0.9938, 0.8334, 0.5775], ["N", 0.9956, 0.3346, 0.5758], ["Ga", 0.166, 0.6662, 0.5352], ["Ga", 0.3333, 0.0004, 0.5354], ["Ga", 0.1668, 0.1644, 0.5343], ["Ga", 0.3345, 0.5027, 0.5336], ["Ga", 0.4994, 0.834, 0.5348], ["Ga", 0.5001, 0.3328, 0.5348], ["Ga", 0.6679, 0.6679, 0.5342], ["Ga", 0.8326, 0.9991, 0.5346], ["Ga", 0.6641, 0.1661, 0.5346], ["Ga", 0.8325, 0.5001, 0.5352], ["Ga", 0.999, 0.8326, 0.5355], ["Ga", 0.9979, 0.3344, 0.5338], ["N", 0.0, 0.5, 0.521], ["N", 0.1667, 0.8333, 0.521], ["N", 0.0, 0.0, 0.521], ["N", 0.1667, 0.3333, 0.521], ["N", 0.3333, 0.6667, 0.521], ["N", 0.3333, 0.1667, 0.521], ["N", 0.5, 0.5, 0.521], ["N", 0.6667, 0.8333, 0.521], ["N", 0.5, 0.0, 0.521], ["N", 0.6667, 0.3333, 0.521], ["N", 0.8333, 0.6667, 0.521], ["N", 0.8333, 0.1667, 0.521], ["Ga", 0.0, 0.5, 0.4799], ["Ga", 0.1667, 0.8333, 0.4799], ["Ga", 0.0, 0.0, 0.4799], ["Ga", 0.1667, 0.3333, 0.4799], ["Ga", 0.3333, 0.6667, 0.4799], ["Ga", 0.3333, 0.1667, 0.4799], ["Ga", 0.5, 0.5, 0.4799], ["Ga", 0.6667, 0.8333, 0.4799], ["Ga", 0.5, 0.0, 0.4799], ["Ga", 0.6667, 0.3333, 0.4799], ["Ga", 0.8333, 0.6667, 0.4799], ["Ga", 0.8333, 0.1667, 0.4799], ["N", 0.1667, 0.6667, 0.4665], ["N", 0.3333, 1.0, 0.4665], ["N", 0.1667, 0.1667, 0.4665], ["N", 0.3333, 0.5, 0.4665], ["N", 0.5, 0.8333, 0.4665], ["N", 0.5, 0.3333, 0.4665], ["N", 0.6667, 0.6667, 0.4665], ["N", 0.8333, 1.0, 0.4665], ["N", 0.6667, 0.1667, 0.4665], ["N", 0.8333, 0.5, 0.4665], ["N", 0.0, 0.8333, 0.4665], ["N", 1.0, 0.3333, 0.4665], ["Ga", 0.1667, 0.6667, 0.4254], ["Ga", 0.3333, 1.0, 0.4254], ["Ga", 0.1667, 0.1667, 0.4254], ["Ga", 0.3333, 0.5, 0.4254], ["Ga", 0.5, 0.8333, 0.4254], ["Ga", 0.5, 0.3333, 0.4254], ["Ga", 0.6667, 0.6667, 0.4254], ["Ga", 0.8333, 1.0, 0.4254], ["Ga", 0.6667, 0.1667, 0.4254], ["Ga", 0.8333, 0.5, 0.4254], ["Ga", 0.0, 0.8333, 0.4254], ["Ga", 1.0, 0.3333, 0.4254], ["N", 0.0, 0.5, 0.4119], ["N", 0.1667, 0.8333, 0.4119], ["N", 0.0, 0.0, 0.4119], ["N", 0.1667, 0.3333, 0.4119], ["N", 0.3333, 0.6667, 0.4119], ["N", 0.3333, 0.1667, 0.4119], ["N", 0.5, 0.5, 0.4119], ["N", 0.6667, 0.8333, 0.4119], ["N", 0.5, 0.0, 0.4119], ["N", 0.6667, 0.3333, 0.4119], ["N", 0.8333, 0.6667, 0.4119], ["N", 0.8333, 0.1667, 0.4119], ["Ga", 0.0, 0.5, 0.3709], ["Ga", 0.1667, 0.8333, 0.3709], ["Ga", 0.0, 0.0, 0.3709], ["Ga", 0.1667, 0.3333, 0.3709], ["Ga", 0.3333, 0.6667, 0.3709], ["Ga", 0.3333, 0.1667, 0.3709], ["Ga", 0.5, 0.5, 0.3709], ["Ga", 0.6667, 0.8333, 0.3709], ["Ga", 0.5, 0.0, 0.3709], ["Ga", 0.6667, 0.3333, 0.3709], ["Ga", 0.8333, 0.6667, 0.3709], ["Ga", 0.8333, 0.1667, 0.3709], ["N", 0.1667, 0.6667, 0.3574], ["N", 0.3333, 1.0, 0.3574], ["N", 0.1667, 0.1667, 0.3574], ["N", 0.3333, 0.5, 0.3574], ["N", 0.5, 0.8333, 0.3574], ["N", 0.5, 0.3333, 0.3574], ["N", 0.6667, 0.6667, 0.3574], ["N", 0.8333, 1.0, 0.3574], ["N", 0.6667, 0.1667, 0.3574], ["N", 0.8333, 0.5, 0.3574], ["N", 0.0, 0.8333, 0.3574], ["N", 1.0, 0.3333, 0.3574], ["H", 0.3333, 1.0, 0.336], ["H", 0.1667, 0.1667, 0.336], ["H", 0.3333, 0.5, 0.336], ["H", 0.5, 0.8333, 0.336], ["H", 0.6667, 0.6667, 0.336], ["H", 0.6667, 0.1667, 0.336], ["H", 0.8333, 0.5, 0.336], ["H", 0.0, 0.8333, 0.336], ["H", 1.0, 0.3333, 0.336], ["Ga", 0.0036, 0.499, 0.9979], ["Ga", 0.1767, 0.8397, 0.9966], ["Ga", 0.0067, 0.9972, 0.0037], ["Ga", 0.1648, 0.3271, 0.9973], ["Ga", 0.3378, 0.6662, 0.0067], ["Ga", 0.3453, 0.1714, 0.9979], ["Ga", 0.4998, 0.4969, 0.9963], ["Ga", 0.6709, 0.8292, 0.9971], ["Ga", 0.5062, 0.001, 0.0011], ["Ga", 0.6763, 0.3382, 0.0002], ["Ga", 0.8341, 0.6663, 0.0043], ["Ga", 0.8359, 0.1635, 0.9971], ["N", 0.17, 0.6688, 0.0117], ["N", 0.3386, 0.0018, 0.0131], ["N", 0.1764, 0.1678, 0.0138], ["N", 0.3325, 0.496, 0.0125], ["N", 0.5062, 0.833, 0.0134], ["N", 0.5087, 0.3369, 0.0132], ["N", 0.6621, 0.6631, 0.0136], ["N", 0.834, 0.9979, 0.0131], ["N", 0.6744, 0.1694, 0.0125], ["N", 0.8415, 0.5002, 0.0145], ["N", 0.0093, 0.8306, 0.0142], ["N", 0.0008, 0.3323, 0.0119], ["Ga", 0.1647, 0.6672, 0.0542], ["Ga", 0.3331, 0.0008, 0.0539], ["Ga", 0.1693, 0.1678, 0.0542], ["Ga", 0.3332, 0.4967, 0.0543], ["Ga", 0.503, 0.835, 0.0549], ["Ga", 0.5009, 0.3338, 0.0538], ["Ga", 0.6642, 0.666, 0.0541], ["Ga", 0.8324, 0.9999, 0.0539], ["Ga", 0.6689, 0.1681, 0.0539], ["Ga", 0.8341, 0.499, 0.0548], ["Ga", 0.0022, 0.8333, 0.0549], ["Ga", 0.9999, 0.3328, 0.0532], ["N", 0.0, 0.5, 0.0679], ["N", 0.1667, 0.8333, 0.0679], ["N", 0.0, 0.0, 0.0679], ["N", 0.1667, 0.3333, 0.0679], ["N", 0.3333, 0.6667, 0.0679], ["N", 0.3333, 0.1667, 0.0679], ["N", 0.5, 0.5, 0.0679], ["N", 0.6667, 0.8333, 0.0679], ["N", 0.5, 0.0, 0.0679], ["N", 0.6667, 0.3333, 0.0679], ["N", 0.8333, 0.6667, 0.0679], ["N", 0.8333, 0.1667, 0.0679], ["Ga", 0.0, 0.5, 0.109], ["Ga", 0.1667, 0.8333, 0.109], ["Ga", 0.0, 0.0, 0.109], ["Ga", 0.1667, 0.3333, 0.109], ["Ga", 0.3333, 0.6667, 0.109], ["Ga", 0.3333, 0.1667, 0.109], ["Ga", 0.5, 0.5, 0.109], ["Ga", 0.6667, 0.8333, 0.109], ["Ga", 0.5, 0.0, 0.109], ["Ga", 0.6667, 0.3333, 0.109], ["Ga", 0.8333, 0.6667, 0.109], ["Ga", 0.8333, 0.1667, 0.109], ["N", 0.1667, 0.6667, 0.1225], ["N", 0.3333, 1.0, 0.1225], ["N", 0.1667, 0.1667, 0.1225], ["N", 0.3333, 0.5, 0.1225], ["N", 0.5, 0.8333, 0.1225], ["N", 0.5, 0.3333, 0.1225], ["N", 0.6667, 0.6667, 0.1225], ["N", 0.8333, 1.0, 0.1225], ["N", 0.6667, 0.1667, 0.1225], ["N", 0.8333, 0.5, 0.1225], ["N", 0.0, 0.8333, 0.1225], ["N", 1.0, 0.3333, 0.1225], ["Ga", 0.1667, 0.6667, 0.1635], ["Ga", 0.3333, 1.0, 0.1635], ["Ga", 0.1667, 0.1667, 0.1635], ["Ga", 0.3333, 0.5, 0.1635], ["Ga", 0.5, 0.8333, 0.1635], ["Ga", 0.5, 0.3333, 0.1635], ["Ga", 0.6667, 0.6667, 0.1635], ["Ga", 0.8333, 1.0, 0.1635], ["Ga", 0.6667, 0.1667, 0.1635], ["Ga", 0.8333, 0.5, 0.1635], ["Ga", 0.0, 0.8333, 0.1635], ["Ga", 1.0, 0.3333, 0.1635], ["N", 0.0, 0.5, 0.177], ["N", 0.1667, 0.8333, 0.177], ["N", 0.0, 0.0, 0.177], ["N", 0.1667, 0.3333, 0.177], ["N", 0.3333, 0.6667, 0.177], ["N", 0.3333, 0.1667, 0.177], ["N", 0.5, 0.5, 0.177], ["N", 0.6667, 0.8333, 0.177], ["N", 0.5, 0.0, 0.177], ["N", 0.6667, 0.3333, 0.177], ["N", 0.8333, 0.6667, 0.177], ["N", 0.8333, 0.1667, 0.177], ["Ga", 0.0, 0.5, 0.2181], ["Ga", 0.1667, 0.8333, 0.2181], ["Ga", 0.0, 0.0, 0.2181], ["Ga", 0.1667, 0.3333, 0.2181], ["Ga", 0.3333, 0.6667, 0.2181], ["Ga", 0.3333, 0.1667, 0.2181], ["Ga", 0.5, 0.5, 0.2181], ["Ga", 0.6667, 0.8333, 0.2181], ["Ga", 0.5, 0.0, 0.2181], ["Ga", 0.6667, 0.3333, 0.2181], ["Ga", 0.8333, 0.6667, 0.2181], ["Ga", 0.8333, 0.1667, 0.2181], ["N", 0.1667, 0.6667, 0.2315], ["N", 0.3333, 1.0, 0.2315], ["N", 0.1667, 0.1667, 0.2315], ["N", 0.3333, 0.5, 0.2315], ["N", 0.5, 0.8333, 0.2315], ["N", 0.5, 0.3333, 0.2315], ["N", 0.6667, 0.6667, 0.2315], ["N", 0.8333, 1.0, 0.2315], ["N", 0.6667, 0.1667, 0.2315], ["N", 0.8333, 0.5, 0.2315], ["N", 0.0, 0.8333, 0.2315], ["N", 1.0, 0.3333, 0.2315], ["H", 0.3333, 1.0, 0.2529], ["H", 0.1667, 0.1667, 0.2529], ["H", 0.3333, 0.5, 0.2529], ["H", 0.5, 0.8333, 0.2529], ["H", 0.6667, 0.6667, 0.2529], ["H", 0.6667, 0.1667, 0.2529], ["H", 0.8333, 0.5, 0.2529], ["H", 0.0, 0.8333, 0.2529], ["H", 1.0, 0.3333, 0.2529], ["O", 0.2289, 0.7676, 0.875], ["Nd", 0.9685, 0.6701, 0.6566], ["O", 0.5183, 0.391, 0.7984], ["N", 0.8629, 0.4277, 0.8813], ["N", 0.6194, 0.4327, 0.908], ["Al", 0.2943, 0.2862, 0.9446], ["N", 0.4634, 0.4572, 0.9575], ["Al", 0.859, 0.5447, 0.948], ["N", 0.1146, 0.7197, 0.7246], ["O", 0.7037, 0.6561, 0.7999], ["Al", 0.4941, 0.678, 0.6412], ["O", 0.3483, 0.8465, 0.8225], ["O", 0.7048, 0.3754, 0.9604], ["N", 0.3397, 0.6825, 0.6305], ["Al", 0.4693, 0.9143, 0.7929], ["Al", 0.685, 0.5052, 0.7794], ["Al", 0.7991, 0.5497, 0.8909], ["N", 0.1446, 0.2898, 0.9588], ["O", 0.4496, 0.0415, 0.9123], ["Al", 0.4368, 0.1974, 0.7087], ["O", 0.8449, 0.1437, 0.9574], ["N", 0.2717, 0.0414, 0.7173], ["Nd", 0.7375, 0.18, 0.7562], ["Nd", 0.4793, 0.5713, 0.9159], ["O", 0.1168, 0.5788, 0.7689], ["N", 0.3427, 0.195, 0.6312], ["Al", 0.5528, 0.3613, 0.9443], ["Nd", 0.5624, 0.0077, 0.6865], ["Al", 0.1868, 0.4293, 0.8726], ["O", 0.5002, 0.5399, 0.6237], ["Nd", 0.562, 0.441, 0.6574], ["O", 0.5107, 0.0004, 0.9632], ["Nd", 0.9405, 0.2969, 0.9122], ["O", 0.7411, 0.5166, 0.6969], ["Al", 0.6928, 0.275, 0.8142], ["O", 0.4833, 0.6087, 0.6752], ["O", 0.0492, 0.2547, 0.8688], ["N", 0.6571, 0.3127, 0.6302], ["Nd", 0.611, 0.2316, 0.8862], ["O", 0.8026, 0.6445, 0.6297], ["O", 0.998, 0.1935, 0.8004], ["O", 0.8982, 0.1364, 0.7283], ["O", 0.0992, 0.2738, 0.6843], ["O", 0.8237, 0.1621, 0.6265], ["O", 0.5616, 0.467, 0.748], ["O", 0.3709, 0.5071, 0.8698], ["Nd", 0.3096, 0.4737, 0.704], ["Nd", 0.4156, 0.7381, 0.8607], ["Al", 0.563, 0.7978, 0.7415], ["O", 0.6855, 0.7863, 0.8991], ["Nd", 0.167, 0.1126, 0.6647], ["N", 0.0871, 0.9847, 0.775], ["Nd", 0.3701, 0.107, 0.8159], ["O", 0.8879, 0.4069, 0.7313], ["Al", 0.9785, 0.5768, 0.746], ["O", 0.0155, 0.6552, 0.8314], ["O", 0.2227, 0.863, 0.9576], ["O", 0.5503, 0.8176, 0.7795], ["O", 0.9163, 0.9375, 0.8542], ["O", 0.9605, 0.4703, 0.6301], ["O", 0.5693, 0.2716, 0.8409], ["O", 0.4156, 0.5813, 0.8135], ["Al", 0.9958, 0.1239, 0.9505], ["Al", 0.1854, 0.7922, 0.8421], ["O", 0.997, 0.5162, 0.9586], ["O", 0.2884, 0.2782, 0.9074], ["Al", 0.7606, 0.3693, 0.7062], ["O", 0.2429, 0.2159, 0.8228], ["N", 0.4771, 0.9925, 0.6307], ["O", 0.9739, 0.0675, 0.9152], ["O", 0.608, 0.233, 0.7223], ["Al", 0.4833, 0.155, 0.6389], ["Nd", 0.8342, 0.1036, 0.84], ["Nd", 0.13, 0.1067, 0.8781], ["O", 0.6624, 0.815, 0.9586], ["Nd", 0.5244, 0.4722, 0.8416], ["O", 0.8591, 0.3267, 0.8284], ["N", 0.3823, 0.1846, 0.9574], ["O", 0.3756, 0.6753, 0.7352], ["Nd", 0.166, 0.6911, 0.9195], ["N", 0.6432, 0.8275, 0.8384], ["O", 0.8213, 0.2889, 0.6797], ["Al", 0.7064, 0.6017, 0.7281], ["O", 0.9774, 0.0198, 0.6298], ["O", 0.2487, 0.3215, 0.7686], ["O", 0.3971, 0.3283, 0.6969], ["Nd", 0.1784, 0.4523, 0.7992], ["O", 0.047, 0.877, 0.6833], ["O", 0.8216, 0.6562, 0.9668], ["Al", 0.8146, 0.0035, 0.6403], ["O", 0.5909, 0.9643, 0.731], ["Al", 0.5855, 0.7247, 0.8059], ["Al", 0.3798, 0.0232, 0.9464], ["Nd", 0.6144, 0.9485, 0.926], ["O", 0.3294, 0.8894, 0.7671], ["O", 0.3818, 0.1651, 0.7683], ["O", 0.8355, 0.6112, 0.7535], ["Nd", 0.8572, 0.8193, 0.9332], ["O", 0.169, 0.9419, 0.8398], ["O", 0.4207, 0.7469, 0.9107], ["O", 0.1415, 0.5081, 0.8448], ["Al", 0.2493, 0.0023, 0.7552], ["N", 0.6084, 0.0937, 0.8009], ["O", 0.9971, 0.9821, 0.9657], ["Nd", 0.934, 0.9457, 0.7301], ["O", 0.8059, 0.0356, 0.676], ["N", 0.7061, 0.7663, 0.7304], ["O", 0.6627, 0.8415, 0.6293], ["Al", 0.3195, 0.8293, 0.6415], ["O", 0.1573, 0.4841, 0.9048], ["O", 0.4976, 0.1735, 0.6757], ["N", 0.9293, 0.6639, 0.9167], ["O", 0.7516, 0.6352, 0.8618], ["O", 0.7429, 0.3842, 0.7849], ["O", 0.3128, 0.854, 0.6784], ["Al", 0.7476, 0.7972, 0.8647], ["Al", 0.4157, 0.3384, 0.7685], ["Al", 0.9206, 0.1979, 0.6934], ["O", 0.1569, 0.8106, 0.6283], ["Al", 0.1342, 0.1617, 0.7909], ["O", 0.739, 0.1146, 0.8879], ["Al", 0.963, 0.4834, 0.8483], ["Al", 0.8152, 0.3091, 0.641], ["Nd", 0.9495, 0.8175, 0.8156], ["Al", 0.2492, 0.722, 0.7479], ["Al", 0.1899, 0.8688, 0.7012]]}, "definitions": "The barrier for holes is the channel's valence edge less the insulator's, and that for electrons is the insulator's conduction edge less the channel's. By our own rule, the glass's valence edge passes over one filled level for every 20 anions, which in oxides usually puts it 0.2 to 0.7 eV under the highest, and with nitrogen can put it further. Its conduction edge passes over up to as many empty levels that are spread over fewer than ten atoms.", "run_times": ["r²SCAN and HSE06 on the channel's crystal in our DFT code (4 atoms): 11 s on 16 vCPUs (Intel Xeon).", "melt, quench and vibrations of the glass with PET-MAD, 6 runs (111 atoms): 2,066 to 3,667 s each on 4 vCPUs (AMD EPYC).", "r²SCAN relaxation of the glass in our DFT code, 6 runs (111 atoms): 195 to 579 s each on 16 vCPUs (AMD EPYC, Intel Xeon).", "levels of the glass in our DFT code, once with HSE06 and twice with dielectric-dependent PBE0, 6 runs (111 atoms): 138 to 622 s each on 16 vCPUs (AMD EPYC, Intel Xeon).", "melt and quench of the insulator on the channel with PET-MAD, 10 runs (294 atoms): 1,301 to 6,378 s each on 16 vCPUs (AMD EPYC).", "r²SCAN relaxation of the stack in our DFT code, 10 runs (384 atoms): 486 to 2,043 s each on 16 vCPUs (AMD EPYC, Intel Xeon)."]}